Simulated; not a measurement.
{"formula": "YGa4Al", "space_group": "Pmma", "property": "plasma frequency and Fermi velocity", "method": {"name": "r²SCAN", "program": "The DFT code and BoltzTraP2 26.3.1", "known_error": "In our tests on 28 metals, its plasma frequencies missed the measured ones by 13% in the median and were mostly too high, most of all in the magnets Fe and FeSn, at 1.7 and 2.6 times the measured."}, "notes": ["BoltzTraP2 interpolated the bands from 2816 irreducible k-points. The sums over the Fermi surface are at 300 K, without spin–orbit coupling. The plasma frequency is Drude's, unscreened. All electrons are taken to have one mean free path λ, which isn't calculated. Correlations that make electrons heavier are left out."], "values": {"plasma_frequency_eV": 5.4, "rms_fermi_velocity_1e5_m_per_s": 8.13, "resistivity_times_mean_free_path_1e-16_ohm_m2": 15.0, "lowest_plasma_frequency_eV": 5.14, "highest_plasma_frequency_eV": 5.53, "resistivity_times_mean_free_path_along_best_axis_1e-16_ohm_m2": 14.1, "resistivity_times_mean_free_path_along_worst_axis_1e-16_ohm_m2": 15.6}, "structure": {"cell": {"a": 6.132, "b": 4.112, "c": 8.807}, "sites": [["Y", "2e", 0.25, 0, 0.1673], ["Ga", "2b", 0, 0.5, 0], ["Ga", "2e", 0.25, 0, 0.8246], ["Ga", "4j", 0.0123, 0.5, 0.6546], ["Al", "2e", 0.25, 0, 0.5178]], "relaxed_in": "r²SCAN", "starting_structure": "a calculated one from the Alexandria database"}, "ground_state": {"method": "r²SCAN", "program": "dft", "energy_above_hull_meV_per_atom": 100, "magnetic_order": "none"}, "notes_on_the_results": {"notes": ["The plasma frequency is 5.53 eV along c, 5.51 along b and 5.14 along a, with a root mean square of 5.40. On their own k-mesh, these sums have 0.31 states per eV and atom at the Fermi level.", "The resistivity times λ is 14.1 × 10⁻¹⁶ Ω m² along b, 15.4 along c and 15.6 along a, with a harmonic mean of 15.0."]}, "run_times": {"this_property": ["r²SCAN single point with band energies, 10 runs (12 atoms, 210 k-points): from 8 s (bands at 70 k-points) to 38 s (bands at 1,408 k-points) on 16 vCPUs (AMD EPYC), summing to 3.4 min.", "BoltzTraP2, band interpolation and Boltzmann transport, 5 runs (12 atoms, 7 bands): from 5 s (70 irreducible k-points) to 54 s (2,816 irreducible k-points) on 4 vCPUs (AMD EPYC), summing to 91 s.", "Together these used 61 vCPU-minutes."]}}